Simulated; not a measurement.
{"formula": "Mg3BiN", "space_group": "Pm-3m", "property": "point defect", "of": {"defect": "N on Bi's site"}, "method": {"name": "HSE06 supercell at one k-point, with the atoms held where r²SCAN left them after a search in PBEsol, and corrected for its size", "program": "VASP 6.6.1, with our DFT code for the band gap and the permittivities, and pydefect 0.10.1 for the correction"}, "notes": ["The remaining notes are on the crystal's structure and ground state.", "Without spin–orbit coupling, the gap in r²SCAN of a compound of Pb, Bi or Po can be far wider than the real one, as it is in PbTe and Bi₂Te₃.", "With spin–orbit coupling a gap in r²SCAN is usually too narrow, so it needn't be nearer the real one than the gap without."], "caution": "Some of these results are doubtful; see the notes after them.", "structure": {"cell": {"a": 4.396}, "sites": [["Mg", "3c", 0, 0.5, 0.5], ["Bi", "1a", 0, 0, 0], ["N", "1b", 0.5, 0.5, 0.5]], "relaxed_in": "r²SCAN", "starting_structure": "a calculated one from the Open Quantum Materials Database"}, "values": {"host_band_gap_eV": 1.26, "stable_charges": [2, 0], "transition_levels": [{"charges": "+2/0", "above_valence_band_eV": 0.24, "below_conduction_band_eV": 1.02}]}, "ground_state": {"method": "r²SCAN", "program": "our DFT code", "energy_above_hull_meV_per_atom": 0, "magnetic_order": "none"}, "notes_on_the_results": {"notes": ["Charges from +2 to −2 were calculated, in a supercell of 50 atoms whose images lie 9.8 Å apart. There, at one mean-value k-point, away from Γ, VASP relaxed 22 defect structures with PBEsol, and then, with r²SCAN, the best at each charge that the defect held. A relaxation stops, often at its first step in the second functional, once it is predicted to gain under 4 meV more in the first or 8 meV in the second, and that gain is counted. One that runs out of steps may have up to 50 meV left. The size correction (after Kumagai and Oba) uses a static permittivity of 27.", "VASP then ran HSE06 on four of the defect's structures and on the perfect cell, with the atoms held. Those are the states that were stable in r²SCAN or might become so, and the hybrid hasn't tested any other charge. The valence-band top is the perfect cell's highest level, moved by r²SCAN's step from its k-point to the true top, and the gap of 1.3 eV is HSE06's by our DFT code. These values leave out spin–orbit coupling, which narrows the ground state's gap by 0.41 eV.", "As the Fermi level rises through the gap, the defect's charge goes from +2 to 0. (+2/0) lies 0.24 eV above the valence-band top and 1.02 eV below the conduction-band bottom. It takes more than one electron at once (negative U), and there the charge +1 lies 0.13 eV higher. No negative state was found to be stable in the gap (though the crossing (0/−1) lies only 0.33 eV inside the conduction band).", "Counting from the valence-band top, the study from r²SCAN's energies, in the same gap, has (+2/0) at 0.24 eV.", "At a charge of 0, it has 4 Mg at 2.13 Å, where Bi had 12 Mg at 3.11 Å (of which 8 Mg are now 3.32 to 4.06 Å away), and lies 1.1 Å off the site. At a charge of +2, it has 4 Mg at 2.07 Å and 1 Bi at 2.35 Å, where Bi had 12 Mg at 3.11 Å (of which 8 Mg are now 3.84 to 4.91 Å away), and lies 2.1 Å off the site.", "That near the valence-band top, and at so high a charge, (+2/0) may not lie in the gap at all, given the error of the correction for the cell's size.", "At a charge of +2 it has moved so far that it is really an interstitial beside a vacancy. An electron that might trap itself beside it wasn't sought. Only the nearest neighbours are listed, so longer bonds may be left out."], "on_the_method": {"known_error": "This sort of defect wasn't checked systematically, but donors' levels deeper than 0.1 eV were 0.3 eV from measured ones on average, and anion vacancies' 0.5 eV."}}, "run_times": {"this_property": ["Our DFT code, r²SCAN single point (5 atoms, 108 k-points): 5 s on 4 vCPUs (AMD EPYC).", "Our DFT code, HSE06 single point with band energies (5 atoms, 256 k-points, bands at 3 k-points): 24 s on 16 vCPUs (Intel Xeon).", "Our DFT code, r²SCAN single point with band energies (5 atoms, 256 k-points, bands at 4 k-points): 8 s on 4 vCPUs (Intel Xeon).", "Our DFT code, r²SCAN DFPT Γ-point phonons, permittivity and Born charges with their ground state (5 atoms, 256 k-points, 2,048-point k-mesh for the density and further k-points of its own for the field's response): 2.0 min on 4 vCPUs (Intel Xeon).", "pydefect, finite-size charge corrections, 25 runs: 2 s each on 4 vCPUs, summing to 50 s.", "Its runs, timed or not, include those on the perfect crystal, and the semilocal search for the defect's structures."]}}